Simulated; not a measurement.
{"formula": "MgPd12In3", "space_group": "P4/mmm", "property": "optical response and colour of a metal", "method": {"name": "r²SCAN", "program": "dft", "known_error": "In our tests on 21 metals, its reflectance near 633 nm missed the measured one by 4 percentage points in the median, but by 19 to 28 in copper, TiN and AuAl₂, and in an earlier test by 38 in VN."}, "notes": ["The spectrum is that of independent particles, without local fields or spin–orbit coupling. The free electrons' damping isn't calculated, but taken as 0.1 eV. The transitions between bands are smeared by 0.1 eV, and their lifetimes, which would smooth peaks and dips, are left out.", "A reflectance is a flat surface's at normal incidence, and the colour is that of its mirror reflection in daylight. They and ε are means over polarisations. The film is free-standing and has that mean ε, and the sunlight is AM1.5G. The sphere is far smaller than the wavelength, and a value for a range is a mean over photon energy.", "The lowest plasmon is taken as the first energy at which ε₁ rises through zero with an ε₂ under 2, or under 5 if that zero is sharp."], "structure": {"cell": {"a": 3.989, "c": 15.871}, "sites": [["Mg", "1a", 0, 0, 0], ["Pd", "1c", 0.5, 0.5, 0], ["Pd", "1d", 0.5, 0.5, 0.5], ["Pd", "2h", 0.5, 0.5, 0.2472], ["Pd", "4i", 0, 0.5, 0.1217], ["Pd", "4i", 0, 0.5, 0.3735], ["In", "1b", 0, 0, 0.5], ["In", "2g", 0, 0, 0.2473]], "relaxed_in": "r²SCAN", "starting_structure": "a calculated one from the Alexandria database"}, "values": {"unscreened_plasma_energy_of_free_electrons_eV": 4.62, "least_unscreened_plasma_energy_over_polarisations_eV": 4.1, "polarisation_of_plasmon_and_onset": "across c", "lowest_plasmon_eV": null, "interband_onset_eV": null, "reflectance_percent": {"450 nm": 61, "550 nm": 66, "633 nm": 64, "650 nm": 64}, "permittivity_at_633_nm": {"ε1": -8.0, "ε2": 26}, "interband_ε2": {"0.5 eV": 71, "0.75 eV": 42, "1 eV": 25, "1.25 eV": 19, "1.5 eV": 26, "2 eV": 26, "3 eV": 9.5, "5 eV": 5.0}, "plasmonic_quality_−ε1/ε2_at_633_nm": 0.3, "colour_CIELAB": {"L*": 85, "a*": -2, "b*": 4, "C*": 4}, "sunlight_absorbed_by_an_opaque_piece_percent": 35, "daylight_through_a_10_nm_film_percent": 20, "width_of_hyperbolic_range_eV": 0.0, "absorption_of_a_small_sphere_in_water_um2_per_um3": {"400 to 700 nm": 17, "700 to 1350 nm": 5.2}, "mean_interband_ε2_from_800_to_2500_nm": 32}, "ground_state": {"method": "r²SCAN", "program": "dft", "energy_above_hull_meV_per_atom": 28, "magnetic_order": "none"}, "notes_on_the_results": {"notes": ["The free electrons' plasma energy is 4.62 eV (4.9 across c and 4.1 along c). The plasmon is given for light polarised across c, where the crystal conducts best. That polarisation's ε₁ first rises through zero at 1.35 eV, but with an ε₂ of 21 that is too damped to count as a plasmon. That polarisation has no plasmon up to 24 eV.", "Up to 8 eV, the mean ε₂ of the transitions between bands has local peaks of 30 at 1.7 eV and 7.3 at 4.4 eV. For light polarised across c, the ε₂ of the transitions between bands is already over 1 at 0.3 eV, the lowest energy that is looked at, so no onset is given.", "Between 0.5 and 5 eV, a small sphere of it in water absorbs with its most prominent peak at 3.96 eV, where its cross-section for each volume is 68 μm² per μm³ and ε is −2.1 + 5.7i for the polarisation that absorbs most. By 5 eV that cross-section has risen further, to 97. The sphere's plasmon needs ε₁ near −3.5 and a small ε₂.", "From 6.99 eV to 7.05 eV, ε₁ is negative for one polarisation and positive for another, and that is the widest of several such stretches. But to count as hyperbolic it has to be larger in size than ε₂ in both, and no such range is 0.05 eV wide. Within that stretch it comes nearest at 7.02 eV, where ε is −0.03 + 3.2i across c and 0.03 + 3.2i along c."]}, "run_times": {"this_property": ["r²SCAN single point with independent-particle optics (16 atoms, 256 k-points, 128-point k-mesh for the optics, 271 bands, k·p interpolation between the k-points): 4.7 min on 4 vCPUs (Intel Xeon)."]}}